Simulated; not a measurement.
{"formula": "Cs2HgAlBr5", "space_group": "I4mm", "property": "band gap", "method": {"name": "HSE06, without phonons or spin–orbit coupling, but for the values that name the coupling", "program": "dft", "known_error": "In our tests on 150 semiconductors to which it gave 1 to 4 eV, HSE06 missed the measured gap by 0.3 eV on average, and was up to about 1 eV too narrow in ionic ones."}, "notes": ["The change that spin–orbit coupling makes to the gap is from HSE06 made self-consistent with it.", "In our tests on 16 gaps under 4 eV, HSE06 with the coupling was 0.2 eV narrower than measured on average, and it can be 1 eV narrower in an ionic crystal.", "Coordinates of k are in the reciprocal axes of the conventional cell."], "structure": {"cell": {"a": 7.787, "c": 9.994}, "sites": [["Cs", "4b", 0, 0.5, 0], ["Hg", "2a", 0, 0, 0.0641], ["Al", "2a", 0, 0, 0.7072], ["Br", "2a", 0, 0, 0.4724], ["Br", "8c", 0.22, 0.22, 0.7543]], "relaxed_in": "r²SCAN+rVV10", "starting_structure": "a calculated one from the Alexandria database"}, "values": {"band_gap_eV": 3.94, "gap_type": "indirect", "valence_top_at": "zone-boundary point k = (0.5, 0.5, 0.5)", "conduction_bottom_at": "zone-boundary point k = (0, 0, 1)", "least_direct_gap_eV": 4.01, "least_direct_gap_at": "zone-boundary point k = (0, 0, 1)", "band_gap_with_spin_orbit_eV": 3.8, "least_direct_gap_with_spin_orbit_eV": 3.88}, "ground_state": {"method": "r²SCAN+rVV10", "program": "dft", "energy_above_hull_meV_per_atom": 44, "band_gap_eV": 3.62, "band_gap_with_spin_orbit_eV": 3.46, "magnetic_order": "none"}, "run_times": {"this_property": ["HSE06 single point with band energies, 2 runs (9 atoms, 16 k-points, bands at 3 k-points): 12 to 21 s each on 16 vCPUs (Intel Xeon).", "HSE06+SOC single point with band energies (9 atoms, 16 k-points, bands at 3 k-points): 86 s on 16 vCPUs (Intel Xeon).", "Together these used 32 vCPU-minutes."]}}